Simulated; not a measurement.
{"material": "amorphous SiO₂/largely crystalline HfO₂ with an oxide layer of 75% Dy and 25% Sc", "family": "dipole layers between amorphous silica and largely crystalline hafnia", "design": {"dopant": "Sc", "codopant": "Dy", "share": 75}, "added_cations_1e14_per_cm2": {"Dy": 5.44, "Sc": 1.81}, "method": "Learned potentials made this structure. NEP89 quenched the two films, and PET-MAD relaxed them, and then, with every mass set to 25 u, melted the middle of the stack at 5000 K, held it at 3200 K for 4.5 ps, cooled it to 1400 K in 9 ps and then to 100 K, and relaxed it. r²SCAN in our DFT code at 500 eV (PAW, Γ point, dipole correction) then relaxed it for up to 12 steps, towards 0.12 eV/Å. Atoms tagged 0 stayed where the potentials put them, and those tagged 2 moved as one body. The undoped stacks' and crystalline oxides' values were calculated beforehand in our DFT code, with the same PAW files. A threshold shift is the vacuum step of a blank, which is the same stack with a layer of HfO₂, less this stack's. The learned potential is poor for open 4f shells, so it melted Y in place of Dy, and only the DFT relaxation tells the two apart. There Dy is trivalent, with its 4f electrons held in the core, so their levels are left out of the gap.", "check_against_measurements": "This method missed its check: for six elements, differences between mean shifts were 0.32 V off, where 0.25 was allowed and predicting no change gives 0.44. That supports a large change's direction, and not its size. The other quantities are unchecked. Measured with Dy alone, in other stacks: about −0.25 V from a 1 nm cap, of which an unknown share reached the interface (Van Elshocht et al., Journal of Vacuum Science and Technology B 27, 209, 2009). Measured with Sc alone, in other stacks: −0.05 V for a whole film of its oxide, with fixed charge taken out (Adachi et al., ECS Transactions 11(4), 157, 2007).", "limits": "There is no silicon channel, gate metal or fixed charge, and the layer was put at the interface by hand. The potentials have no explicit long-range electrostatics. PET-MAD's energies favour large dipoles more than r²SCAN's do, so it probably exaggerates differences between layers. The slab's free faces can set its gap. The melt's height is fixed by an assumed volume for each oxide, which the added thickness mostly repeats.", "note": "This is one small glass. Its step scatters from glass to glass by 0.6 to 1.2 V, depending on the layer, so only the mean of many is a prediction. A state's shares are as our DFT code divides it among the atoms, and another division would give other shares.", "caution": "Some of these results are doubtful; see the notes after them.", "zero_of_the_shifts": "The blank only adds HfO₂ to HfO₂, which should shift nothing, yet its vacuum step lies 0.26 ± 0.05 V from that of the stack with no layer, for an unknown cause. So the zero of these shifts is unsure by about that much, and those from the blank were mostly more negative than the measured ones.", "threshold_shift_of_all_cells_V": {"mean": -0.432, "standard_error": 0.078, "cells": 127, "mean_from_the_stack_with_no_layer": -0.169}, "r2SCAN": {"vacuum_step_hafnia_less_silica_eV": -0.244, "slab_gap_eV": 4.342, "highest_filled_state_shares": {"O": 0.95, "Si": 0.0, "Hf": 0.05, "Dy": 0.0, "Sc": 0.0}, "lowest_empty_state_shares": {"O": 0.66, "Si": 0.17, "Hf": 0.09, "Dy": 0.07, "Sc": 0.02}, "threshold_shift_V": -1.138, "largest_force_left_eV_per_angstrom": 0.121, "dopants": {"Dy": {"effective_coordination_number": 4.98, "oxygen_bond_angstrom": 2.256, "share_of_its_oxygens_on_Si": 0.52, "share_of_its_oxygens_on_Hf": 0.63}, "Sc": {"effective_coordination_number": 4.86, "oxygen_bond_angstrom": 2.06, "share_of_its_oxygens_on_Si": 0.0, "share_of_its_oxygens_on_Hf": 0.9}}, "Si_O_Si_bridges": 39, "oxygens_on_one_Si": 18, "O_O_bonds": 0}, "structure_from_the_learned_potentials": {"cell_angstrom": [10.5, 10.5, 29.0], "elements": "O O O O O O O O Si O Si O O O Si O Si O O Si O Si O O Si Si Si O O O Si O O O Si O Si O O O Si O O O O O O O O Si Si Si Si O Si O O O O Si O O Si O Si O Si O O O Si Si Hf O O Hf Hf O O O O Hf O O O O O Hf O Hf O O O O Hf O O Hf O Hf O Hf O O O O O O Hf O O O O Hf Hf Hf O Hf O O Hf O O O Hf O Hf O O O Hf Hf O O Hf O Hf O O O Hf O Hf O O Dy Dy Sc O Dy Sc O O O O Dy O O O Dy O O Dy O", "tags": "00101010110110110010100000011110010101010110100010100010111100111010101121212222121221211112112121121212221122221211212211212212212211211112121111111111111111111111", "positions_angstrom": [[5.346, 7.885, 5.439], [6.791, 5.822, 5.84], [6.476, 0.588, 10.567], [0.037, 2.566, 6.655], [6.982, 6.55, 12.093], [3.437, 4.273, 8.074], [5.255, 4.543, 11.439], [1.665, 0.792, 5.687], [3.603, 7.888, 11.525], [9.915, 4.604, 9.655], [1.586, 2.216, 6.449], [7.372, 5.142, 9.943], [0.764, 9.946, 9.808], [2.336, 8.826, 7.186], [7.272, 10.358, 9.342], [1.793, 3.418, 9.956], [7.77, 0.373, 6.288], [4.191, 5.452, 5.816], [7.184, 9.404, 12.568], [1.474, 7.513, 7.662], [4.501, 8.4, 12.708], [8.383, 5.905, 6.109], [7.542, 0.557, 7.884], [5.347, 9.317, 7.636], [9.937, 8.491, 5.899], [5.214, 8.133, 8.75], [2.143, 9.734, 5.825], [0.253, 3.758, 11.999], [7.497, 1.55, 12.953], [4.288, 8.132, 10.017], [10.156, 0.382, 10.531], [5.153, 6.782, 7.835], [8.458, 3.424, 7.975], [3.139, 3.893, 12.754], [2.932, 2.97, 8.889], [9.315, 0.175, 19.625], [5.375, 6.476, 6.238], [5.656, 3.186, 14.123], [8.534, 5.994, 7.735], [2.186, 8.647, 11.492], [9.028, 3.075, 6.477], [5.069, 0.699, 12.774], [3.309, 6.29, 11.605], [8.937, 9.77, 5.989], [10.196, 7.781, 10.994], [9.098, 7.178, 5.363], [3.725, 9.862, 5.384], [1.899, 6.135, 6.882], [8.748, 10.144, 10.034], [8.52, 4.809, 8.845], [6.585, 0.39, 12.269], [2.922, 4.879, 6.643], [5.168, 9.394, 6.007], [10.449, 7.977, 7.354], [0.697, 0.687, 13.336], [0.84, 8.941, 5.12], [6.769, 8.709, 9.384], [10.139, 1.935, 10.118], [10.224, 0.124, 12.134], [0.242, 3.444, 10.452], [6.382, 10.398, 5.574], [2.355, 1.893, 7.836], [1.023, 8.419, 10.397], [4.121, 2.262, 9.653], [4.09, 5.167, 12.449], [8.192, 1.866, 5.78], [7.238, 3.017, 13.655], [2.261, 3.598, 5.852], [1.623, 7.416, 9.25], [8.988, 4.465, 5.625], [9.049, 7.604, 17.402], [6.815, 5.041, 11.489], [3.932, 2.321, 23.454], [3.554, 10.445, 16.5], [2.643, 4.074, 23.824], [5.338, 4.798, 15.635], [1.266, 4.073, 22.355], [0.144, 9.324, 22.058], [7.924, 5.816, 21.864], [7.918, 9.318, 21.863], [1.429, 0.564, 20.258], [3.929, 9.321, 23.455], [6.84, 7.583, 20.193], [5.397, 5.822, 22.057], [5.083, 7.571, 23.876], [8.021, 3.453, 14.973], [2.67, 9.322, 21.872], [1.293, 3.436, 13.652], [9.164, 3.648, 19.094], [1.031, 0.728, 16.284], [1.325, 3.958, 20.254], [7.888, 7.57, 23.816], [6.8, 0.647, 20.304], [2.345, 2.32, 15.287], [1.266, 7.574, 22.356], [6.394, 0.237, 15.392], [2.638, 0.572, 23.826], [3.083, 6.773, 19.666], [10.422, 7.164, 16.698], [3.934, 5.821, 23.452], [3.382, 5.153, 16.083], [6.518, 4.073, 22.35], [3.272, 8.645, 19.08], [10.329, 7.574, 23.88], [5.085, 4.072, 23.877], [2.64, 7.574, 23.828], [6.399, 9.682, 18.143], [0.486, 4.387, 17.026], [9.177, 9.321, 23.447], [2.674, 5.825, 21.871], [0.147, 2.324, 22.058], [5.393, 9.324, 22.06], [9.535, 1.143, 16.558], [9.179, 2.322, 23.448], [7.715, 0.115, 16.736], [0.564, 9.44, 19.434], [5.08, 0.573, 23.879], [2.419, 2.293, 19.74], [7.887, 0.574, 23.812], [10.327, 0.572, 23.876], [4.365, 9.987, 18.192], [4.846, 6.29, 18.996], [7.89, 4.075, 23.825], [6.448, 3.948, 20.096], [6.51, 0.573, 22.347], [7.921, 2.33, 21.864], [7.661, 9.391, 19.798], [0.15, 5.824, 22.063], [10.332, 4.071, 23.878], [1.647, 1.984, 17.896], [1.264, 0.573, 22.354], [9.179, 5.82, 23.45], [3.672, 3.647, 18.87], [6.344, 4.479, 17.525], [6.513, 7.573, 22.346], [0.983, 9.753, 17.594], [1.382, 5.932, 16.219], [1.111, 7.55, 20.234], [1.092, 10.171, 14.523], [2.672, 2.319, 21.873], [6.692, 5.75, 19.161], [5.394, 2.324, 22.059], [5.525, 2.839, 18.548], [9.309, 8.33, 18.876], [0.012, 1.941, 14.138], [4.501, 1.234, 14.999], [3.825, 2.079, 11.675], [8.404, 1.983, 19.882], [1.03, 5.192, 14.449], [8.921, 3.331, 16.896], [2.796, 3.389, 16.97], [8.388, 6.206, 17.988], [1.984, 1.415, 12.599], [4.728, 2.75, 16.621], [4.802, 5.764, 13.749], [6.071, 7.668, 13.911], [7.327, 1.858, 17.94], [1.992, 6.049, 18.259], [7.623, 4.02, 12.407], [0.034, 5.344, 19.23], [6.252, 6.497, 15.667], [8.297, 8.694, 16.488], [8.173, 8.094, 11.117], [4.237, 1.193, 19.159]]}, "structure_after_r2SCAN": {"cell_angstrom": [10.5, 10.5, 29.0], "elements": "O O O O O O O O Si O Si O O O Si O Si O O Si O Si O O Si Si Si O O O Si O O O Si O Si O O O Si O O O O O O O O Si Si Si Si O Si O O O O Si O O Si O Si O Si O O O Si Si Hf O O Hf Hf O O O O Hf O O O O O Hf O Hf O O O O Hf O O Hf O Hf O Hf O O O O O O Hf O O O O Hf Hf Hf O Hf O O Hf O O O Hf O Hf O O O Hf Hf O O Hf O Hf O O O Hf O Hf O O Dy Dy Sc O Dy Sc O O O O Dy O O O Dy O O Dy O", "tags": "00101010110110110010100000011110010101010110100010100010111100111010101121212222121221211112112121121212221122221211212211212212212211211112121111111111111111111111", "positions_angstrom": [[5.346, 7.885, 5.439], [6.791, 5.822, 5.84], [6.56, 0.471, 10.503], [0.037, 2.566, 6.655], [7.153, 6.351, 12.228], [3.437, 4.273, 8.074], [5.231, 4.618, 11.249], [1.665, 0.792, 5.687], [3.669, 7.849, 11.595], [9.875, 4.555, 9.688], [1.586, 2.216, 6.449], [7.405, 5.265, 9.933], [0.856, 9.865, 9.713], [2.336, 8.826, 7.186], [7.343, 10.245, 9.288], [1.735, 3.44, 9.864], [7.77, 0.373, 6.288], [4.191, 5.452, 5.816], [7.278, 9.132, 12.369], [1.474, 7.513, 7.662], [4.566, 8.193, 12.842], [8.383, 5.905, 6.109], [7.542, 0.557, 7.884], [5.347, 9.317, 7.636], [9.937, 8.491, 5.899], [5.214, 8.133, 8.75], [2.143, 9.734, 5.825], [0.178, 3.485, 11.948], [7.491, 1.251, 12.923], [4.395, 8.108, 10.093], [10.2, 0.277, 10.384], [5.153, 6.782, 7.835], [8.458, 3.424, 7.975], [3.106, 3.829, 12.562], [2.932, 2.97, 8.889], [9.324, -0.316, 19.448], [5.375, 6.476, 6.238], [5.368, 2.729, 13.59], [8.534, 5.994, 7.735], [2.286, 8.666, 11.484], [9.028, 3.075, 6.477], [5.073, 0.291, 12.585], [3.268, 6.277, 11.639], [8.937, 9.77, 5.989], [10.297, 7.738, 11.012], [9.098, 7.178, 5.363], [3.725, 9.862, 5.384], [1.899, 6.135, 6.882], [8.832, 9.973, 9.897], [8.52, 4.809, 8.845], [6.616, 0.091, 12.163], [2.922, 4.879, 6.643], [5.168, 9.394, 6.007], [10.449, 7.977, 7.354], [0.806, 0.506, 13.156], [0.84, 8.941, 5.12], [6.82, 8.611, 9.294], [10.152, 1.825, 9.934], [10.273, 0.049, 11.982], [0.212, 3.325, 10.377], [6.382, 10.398, 5.574], [2.355, 1.893, 7.836], [1.116, 8.38, 10.402], [4.12, 2.279, 9.663], [4.089, 5.095, 12.35], [8.192, 1.866, 5.78], [6.993, 2.733, 13.387], [2.261, 3.598, 5.852], [1.686, 7.377, 9.237], [8.988, 4.465, 5.625], [9.051, 7.119, 17.1], [6.806, 4.966, 11.453], [3.919, 1.765, 23.18], [3.707, 9.838, 16.275], [2.63, 3.518, 23.55], [5.432, 4.451, 15.445], [1.253, 3.517, 22.08], [0.131, 8.768, 21.783], [7.911, 5.26, 21.589], [7.906, 8.762, 21.588], [1.448, 0.009, 19.968], [3.916, 8.765, 23.18], [6.857, 7.056, 19.921], [5.384, 5.266, 21.782], [5.07, 7.015, 23.601], [7.455, 3.376, 14.796], [2.657, 8.766, 21.597], [1.361, 3.226, 13.506], [9.083, 3.158, 18.808], [0.899, 0.475, 16.038], [1.294, 3.385, 19.983], [7.875, 7.014, 23.541], [6.763, 0.128, 20.01], [2.411, 1.942, 15.094], [1.253, 7.018, 22.081], [6.368, -0.462, 15.063], [2.625, 0.016, 23.551], [3.08, 6.164, 19.429], [10.542, 6.792, 16.6], [3.921, 5.265, 23.178], [3.409, 4.689, 15.824], [6.504, 3.517, 22.075], [3.263, 8.013, 18.749], [10.316, 7.018, 23.605], [5.072, 3.516, 23.602], [2.627, 7.018, 23.553], [6.455, 9.119, 17.842], [0.299, 3.98, 16.697], [9.164, 8.765, 23.172], [2.661, 5.269, 21.596], [0.134, 1.768, 21.784], [5.38, 8.768, 21.785], [9.396, 0.766, 16.237], [9.166, 1.766, 23.173], [7.692, -0.438, 16.421], [0.549, 8.936, 19.12], [5.067, 0.017, 23.604], [2.429, 1.745, 19.479], [7.874, 0.018, 23.537], [10.314, 0.016, 23.601], [4.417, 9.38, 17.972], [4.869, 5.685, 18.827], [7.877, 3.519, 23.55], [6.465, 3.374, 19.849], [6.497, 0.017, 22.072], [7.908, 1.774, 21.589], [7.663, 8.878, 19.544], [0.136, 5.268, 21.788], [10.318, 3.515, 23.603], [1.637, 1.605, 17.632], [1.251, 0.017, 22.079], [9.166, 5.264, 23.175], [3.732, 3.098, 18.677], [6.455, 3.927, 17.316], [6.5, 7.017, 22.071], [0.902, 9.449, 17.31], [1.391, 5.483, 16.037], [1.076, 6.985, 19.908], [1.211, 9.938, 14.287], [2.659, 1.763, 21.598], [6.732, 5.206, 18.948], [5.381, 1.768, 21.784], [5.541, 2.263, 18.322], [9.229, 7.948, 18.516], [0.092, 1.698, 14.051], [4.412, 0.699, 14.783], [4.026, 1.991, 11.705], [8.385, 1.463, 19.624], [1.024, 4.997, 14.207], [8.67, 2.972, 16.663], [2.91, 2.971, 16.767], [8.43, 5.715, 17.706], [2.082, 1.278, 12.444], [4.799, 2.258, 16.363], [4.941, 5.512, 13.647], [6.204, 7.519, 14.026], [7.292, 1.295, 17.645], [2.058, 5.311, 18.037], [7.481, 3.684, 12.138], [0.035, 4.797, 18.938], [6.146, 6.197, 15.738], [8.318, 8.131, 16.061], [8.236, 7.802, 10.963], [4.228, 0.619, 18.876]]}, "notes_on_the_results": {"known_limit": "Where our DFT code holds a lanthanide's 4f shell in the core, it uses pslibrary's PAW files with an added f projector. That projector was set by agreement with VASP, so a repeat in VASP isn't wholly independent. "}, "run_times": ["melt and quench of 2 cells with the learned potential PET-MAD, 64 runs (164 atoms): 2,870 to 5,125 s each on 4 vCPUs (AMD EPYC).", "r²SCAN relaxation in our DFT code, 128 runs (164 atoms): 122 to 1,159 s each on 16 vCPUs (AMD EPYC, Intel Xeon).", "HSE06 single point in our DFT code, 4 runs (164 atoms): 461 to 818 s each on 16 vCPUs (AMD EPYC, Intel Xeon)."]}